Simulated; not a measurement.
{"formula": "TlScP2S6", "space_group": "Fdd2", "property": "electric field gradients and quadrupole couplings", "method": {"name": "r²SCAN+rVV10", "program": "dft", "known_error": "In our tests on 74 crystals, 83 quadrupole couplings of various elements lay typically 10% from the measured ones, and within 25% four times in five, though small ones can be far off."}, "notes": ["The gradients are for atoms at rest. Vzz is the tensor's principal value of largest size. A coupling is the size of eQVzz/h, for the isotope's tabulated quadrupole moment Q (Stone, IAEA, INDC(NDS)-0833, 2021). A site's number counts its element's sites in the structure's order.", "Spin–orbit coupling is left out, which can move the gradients at and beside Tl. In our tests it moved some heavy elements' by next to nothing, and Bi's in Bi₂Se₃ by over half.", "We haven't compared a gradient at Tl with measurement, so the known error doesn't cover it.", "The remaining notes are on the crystal's structure and ground state.", "The gap in r²SCAN+rVV10 is typically 20 to 30% too narrow, by our tests."], "values": {"sites": {"Tl": {"Vzz_1e21_V_per_m2": -8.39, "asymmetry": 0.15}, "Sc": {"Vzz_1e21_V_per_m2": -0.96, "asymmetry": 0.79, "Vzz_axis": "at 46° to its shortest bond (to S)", "isotope": "45Sc", "quadrupole_coupling_size_MHz": 5.13, "highest_NQR_line_MHz": 1.03}, "P": {"Vzz_1e21_V_per_m2": 0.21, "asymmetry": 0.15}, "S1": {"Vzz_1e21_V_per_m2": 17.3, "asymmetry": 0.16, "isotope": "33S", "quadrupole_coupling_size_MHz": 29.0, "highest_NQR_line_MHz": 14.6}, "S2": {"Vzz_1e21_V_per_m2": 17.3, "asymmetry": 0.32, "isotope": "33S", "quadrupole_coupling_size_MHz": 29.1, "highest_NQR_line_MHz": 14.8}, "S3": {"Vzz_1e21_V_per_m2": 17.6, "asymmetry": 0.02, "isotope": "33S", "quadrupole_coupling_size_MHz": 29.5, "highest_NQR_line_MHz": 14.7}}}, "structure": {"cell": {"a": 9.099, "b": 10.906, "c": 22.124}, "sites": [["Tl", "8a", 0, 0, 0], ["Sc", "8a", 0, 0, 0.3419], ["P", "16b", 0.1003, 0.4379, 0.6792], ["S", "16b", 0.0147, 0.2365, 0.3605], ["S", "16b", 0.032, 0.2634, 0.6659], ["S", "16b", 0.0523, 0.2145, 0.511]], "relaxed_in": "r²SCAN+rVV10", "starting_structure": "a guess, made by putting other elements into another crystal's structure, and relaxing or resizing it with learned potentials"}, "ground_state": {"method": "r²SCAN+rVV10", "program": "dft", "energy_above_hull_meV_per_atom": 2, "magnetic_order": "none"}, "run_times": {"this_property": ["r²SCAN+rVV10 single point with electric field gradients (20 atoms, 64 k-points): 12 s on 16 vCPUs (AMD EPYC)."]}}